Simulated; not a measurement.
{"formula": "Eu2Mo4O15", "space_group": "P-1", "property": "orbital make-up of the electronic states", "method": {"name": "r²SCAN, with Löwdin's projections of the states", "program": "our DFT code", "known_error": "In our tests on 61 crystals, our DFT code and VASP agreed within 0.05 eV on a centre and 1 point on a share nine times in ten, but another choice of orbitals often changes a share by 10 to 60% of itself, and typically moves a centre by 0.1 eV, or by 0.3 for an early metal's d and 0.7 for a metal's p."}, "notes": ["Our DFT code projects the states on free atoms' orbitals, made orthogonal by Löwdin's method, and our own script averages over energy, so counts and shares are approximate.", "A shell's centre is the mean energy of the middle 80% of its filled states, over all its element's atoms, and its marks are the means around their 10% and 90% points. Its count includes its share of the bonds, so a formally empty shell has one too.", "What a shell has below the lowest energy that is counted, as in the 2s bands of N, O and F, is left out, so its count can be short.", "Energies are from the valence-band top, and states are counted down to −12 eV. A shell may have gaps between its marks, so its centre is a mean and needn't be a level. Weight in a distant band can pull a mark far out, and the centre too.", "The shares of the highest filled and the lowest empty state are means over any states that are degenerate with them. Those within 0.3 eV can differ, since a flatter band nearby can outweigh that state.", "The rest of the states lies in shells that aren't named, such as most elements' outer s, or in no orbital, as between the atoms. Most metals' empty p shells aren't projected on, so their neighbours' counts and shares take in part of that weight.", "The d shell of Eu is wide enough to take in part of the neighbours' states, so its weight in the filled states can be too high.", "These states are calculated without spin–orbit coupling, which would split Eu 4f.", "The remaining notes are on the crystal's structure and ground state.", "r²SCAN puts Eu's filled 4f levels too high, which narrows the gap of a compound of divalent Eu or closes it, and its volume can be 5% too small. It also binds trivalent Eu too weakly, by about 0.6 eV for each Eu atom beyond its usual error, in our test against measurement.", "Beside the open 4f shell of trivalent Ce, Eu or Yb, the gap in r²SCAN usually opens at the 4f levels, and was 4 to 8 times too narrow in our tests on five oxides.", "r²SCAN can choose the wrong magnetic order, or give one to a crystal that really has none."], "caution": "The crystal's structure or ground state is in some doubt; see the notes after the results.", "values": {"filled_shells": {"Eu 5d": {"electrons_per_atom": 1.1, "centre_eV": -3.01, "lower_mark_eV": -4.5, "upper_mark_eV": -1.1}, "Eu 4f": {"electrons_per_atom": 6.1, "centre_eV": -0.92, "lower_mark_eV": -1.8, "upper_mark_eV": -0.2}, "Mo 4d": {"electrons_per_atom": 3.4, "centre_eV": -3.83, "lower_mark_eV": -4.9, "upper_mark_eV": -2.6}, "O 2p": {"electrons_per_atom": 4.7, "centre_eV": -2.13, "lower_mark_eV": -4.3, "upper_mark_eV": -0.5}}, "shares_within_0.3_eV_of_the_valence_band_top_percent": {"O 2p": 61, "Eu 4f": 37, "Mo 4d": 1, "the rest": 2}, "shares_within_0.3_eV_of_the_conduction_band_bottom_percent": {"Eu 4f": 87, "O 2p": 10, "Mo 4d": 1, "the rest": 1}, "shares_of_the_highest_filled_state_percent": {"O 2p": 75, "Eu 4f": 22, "Mo 4d": 1, "Eu 5d": 1, "the rest": 2}, "shares_of_the_lowest_empty_state_percent": {"Eu 4f": 89, "O 2p": 8, "Mo 4d": 1, "the rest": 2}, "other_spins_edge_below_the_valence_band_top_eV": 0.09, "other_spins_edge_above_the_conduction_band_bottom_eV": 2.35, "top_and_bottom_have_opposite_spins": false}, "structure": {"cell": {"a": 9.366, "b": 10.968, "c": 11.5, "alpha": 104.55, "beta": 109.22, "gamma": 108.76}, "sites": [["Eu", "2i", 0.2136, 0.5561, 0.5888], ["Eu", "2i", 0.2354, 0.7236, 0.1765], ["Eu", "2i", 0.3345, 0.1596, 0.7984], ["Mo", "2i", 0.0689, 0.3699, 0.2023], ["Mo", "2i", 0.0847, 0.8113, 0.4481], ["Mo", "2i", 0.0888, 0.0331, 0.1819], ["Mo", "2i", 0.2668, 0.4836, 0.919], ["Mo", "2i", 0.4148, 0.2771, 0.5181], ["Mo", "2i", 0.4767, 0.0645, 0.1337], ["O", "1a", 0, 0, 0], ["O", "2i", 0.033, 0.4393, 0.3414], ["O", "2i", 0.0335, 0.6622, 0.4919], ["O", "2i", 0.0534, 0.4214, 0.8852], ["O", "2i", 0.0939, 0.0024, 0.8002], ["O", "2i", 0.1036, 0.2003, 0.6661], ["O", "2i", 0.1095, 0.8803, 0.1681], ["O", "2i", 0.1165, 0.7125, 0.9483], ["O", "2i", 0.149, 0.2456, 0.2255], ["O", "2i", 0.1885, 0.9664, 0.5926], ["O", "2i", 0.2215, 0.508, 0.1959], ["O", "2i", 0.2243, 0.8054, 0.3772], ["O", "2i", 0.2455, 0.1188, 0.3801], ["O", "2i", 0.2907, 0.5184, 0.7836], ["O", "2i", 0.3258, 0.1088, 0.1652], ["O", "2i", 0.3365, 0.3573, 0.9457], ["O", "2i", 0.3336, 0.7879, 0.7529], ["O", "2i", 0.341, 0.4034, 0.5483], ["O", "2i", 0.3817, 0.6457, 0.0646], ["O", "2i", 0.4151, 0.0587, 0.9605], ["O", "2i", 0.4168, 0.6644, 0.5213], ["O", "2i", 0.4551, 0.9266, 0.1979], ["O", "2i", 0.474, 0.235, 0.6601]], "relaxed_in": "r²SCAN", "starting_structure": "a measured one from the Crystallography Open Database"}, "ground_state": {"method": "r²SCAN", "program": "our DFT code", "energy_above_hull_meV_per_atom": 2, "magnetic_order": "ferromagnetic", "kind_of_order_is_decided_in_this_method": false}, "notes_on_the_results": {"notes": ["The remaining notes are on the crystal's structure and ground state.", "Its Eu has a moment of about 6 μB, which marks it as trivalent, or nearly so. The real trivalent ion has no moment in its ground state, since its orbital moment, which is left out here, cancels its spin. r²SCAN also puts its one empty majority-spin 4f level at or just above the Fermi level, which closes any real gap or makes it far too narrow.", "The magnetic order is undecided, since the lowest states are too close to rank with confidence."]}, "run_times": {"this_property": ["Our DFT code, r²SCAN single point with density of states (63 atoms, 36 k-points, 252-point k-mesh for the density of states, spin-polarised): 61 min on 16 vCPUs (Intel Xeon)."]}}